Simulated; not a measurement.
{"formula": "Sr2Pd", "space_group": "Pnma", "property": "orbital make-up of the electronic states", "method": {"name": "r²SCAN, with Löwdin's projections of the states", "program": "our DFT code", "known_error": "In our tests on 61 crystals, our DFT code and VASP agreed within 0.05 eV on a centre and 1 point on a share nine times in ten, but another choice of orbitals often changes a share by 10 to 60% of itself, and typically moves a centre by 0.1 eV, or by 0.3 for an early metal's d and 0.7 for a metal's p."}, "notes": ["Our DFT code projects the states on free atoms' orbitals, made orthogonal by Löwdin's method, and our own script averages over energy, so counts and shares are approximate.", "A shell's centre is the mean energy of the middle 80% of its filled states, over all its element's atoms, and its marks are the means around their 10% and 90% points. Its count includes its share of the bonds, so a formally empty shell has one too.", "Energies are from the Fermi level, and states are counted down to −12 eV. A shell may have gaps between its marks, so its centre is a mean and needn't be a level. Weight in a distant band can pull a mark far out, and the centre too.", "Densities of states are of both spins, and are converged to about 5%, except beside narrow peaks and in dips. Those at the Fermi level are averaged over about 0.1 eV, so beside a steep edge they take in its tail.", "The rest of the states lies in shells that aren't named, such as most elements' outer s, or in no orbital, as between the atoms. Most metals' empty p shells aren't projected on, so their neighbours' counts and shares take in part of that weight.", "The empty d shell of Sr is projected on for the shares, and not for the counts.", "The d shell of Sr is wide enough to take in part of the neighbours' states, so its weight at the Fermi level can be too high."], "structure": {"cell": {"a": 8.353, "b": 4.784, "c": 9.822}, "sites": [["Sr", "4c", 0.0189, 0.25, 0.1673], ["Sr", "4c", 0.1487, 0.25, 0.5689], ["Pd", "4c", 0.2606, 0.25, 0.8811]], "relaxed_in": "r²SCAN", "starting_structure": "a calculated one from the Materials Project"}, "values": {"filled_shells": {"Pd 4d": {"electrons_per_atom": 9.7, "centre_eV": -2.71, "lower_mark_eV": -2.9, "upper_mark_eV": -2.5}}, "states_at_the_fermi_level_per_eV_per_atom": 0.38, "mean_states_per_eV_per_atom_in_ranges_from_the_fermi_level": {"−1.5 to 0 eV": 0.44, "−0.3 to 0 eV": 0.33, "0 to 0.3 eV": 0.61, "0 to 1.5 eV": 0.91}, "shares_at_the_fermi_level_percent": {"Sr 4d": 65, "Pd 4d": 6, "the rest": 29}, "states_at_the_fermi_level_per_eV_per_atom_of_its_element": {"Sr 4d": 0.37, "Pd 4d": 0.065}}, "ground_state": {"method": "r²SCAN", "program": "our DFT code", "energy_above_hull_meV_per_atom": 51, "magnetic_order": "none"}, "notes_on_the_results": {"notes": ["Within 1.5 eV of the Fermi level the density of states, per eV and atom and averaged over about 0.1 eV, is highest (1.24) at +1.15 eV. Within 1.5 eV of the Fermi level it is lowest (0.078) at the lower end of that range.", "The remaining notes are on the crystal's structure and ground state.", "Another structure of this formula, one from Alexandria in space group C2/m, lies 39 meV per atom below the crystal."]}, "run_times": {"this_property": ["Our DFT code, r²SCAN single point with density of states, 2 runs (12 atoms, 160 k-points, 784-point k-mesh for the density of states): 37 s each on 16 vCPUs (AMD EPYC).", "Of these, the runs added for the analysis of the shells (methods run: r²SCAN) used 9.9 vCPU-minutes.", "Of these, the runs added for the analysis of the Fermi level (methods run: r²SCAN) used 9.9 vCPU-minutes.", "A calculation may also rest on runs that weren't added for it."]}}